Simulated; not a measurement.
{"formula": "La2Cu4AsP3", "space_group": "P-4m2", "property": "plasma frequency and Fermi velocity", "method": {"name": "r²SCAN", "program": "The DFT code and BoltzTraP2 26.3.1", "known_error": "In our tests on 28 metals, its plasma frequencies missed the measured ones by 13% in the median and were mostly too high, most of all in the magnets Fe and FeSn, at 1.7 and 2.6 times the measured."}, "notes": ["BoltzTraP2 interpolated the bands from 1904 irreducible k-points. The sums over the Fermi surface are at 300 K, without spin–orbit coupling. The plasma frequency is Drude's, unscreened. All electrons are taken to have one mean free path λ, which isn't calculated. Correlations that make electrons heavier are left out."], "structure": {"cell": {"a": 4.276, "c": 9.389}, "sites": [["La", "2g", 0, 0.5, 0.2494], ["Cu", "1a", 0, 0, 0], ["Cu", "1b", 0.5, 0.5, 0], ["Cu", "2g", 0, 0.5, 0.6236], ["As", "1c", 0.5, 0.5, 0.5], ["P", "1d", 0, 0, 0.5], ["P", "2g", 0, 0.5, 0.8698]], "relaxed_in": "r²SCAN", "starting_structure": "a calculated one from the Alexandria database"}, "values": {"plasma_frequency_eV": 4.36, "rms_fermi_velocity_1e5_m_per_s": 8.1, "resistivity_times_mean_free_path_1e-16_ohm_m2": 23.6, "lowest_plasma_frequency_eV": 1.14, "highest_plasma_frequency_eV": 5.28, "resistivity_times_mean_free_path_along_best_axis_1e-16_ohm_m2": 16.5, "resistivity_times_mean_free_path_along_worst_axis_1e-16_ohm_m2": 178}, "ground_state": {"method": "r²SCAN", "program": "dft", "energy_above_hull_meV_per_atom": 47, "magnetic_order": "none"}, "notes_on_the_results": {"notes": ["The plasma frequency is 5.28 eV in the ab plane and 1.14 along c, with a root mean square of 4.36. On their own k-mesh, these sums have 0.19 states per eV and atom at the Fermi level.", "The resistivity times λ is 16.5 × 10⁻¹⁶ Ω m² in the ab plane and 178 along c, with a harmonic mean of 23.6."]}, "run_times": {"this_property": ["r²SCAN single point with band energies (10 atoms, 294 k-points, bands at 56 k-points): 31 s on 4 vCPUs (AMD EPYC).", "r²SCAN single point with band energies, 9 runs (10 atoms, 294 k-points): from 12 s (bands at 126 k-points) to 38 s (bands at 952 k-points) on 16 vCPUs (AMD EPYC), summing to 3.8 min.", "BoltzTraP2, band interpolation and Boltzmann transport, 5 runs (10 atoms, 5 bands): from 6 s (56 irreducible k-points) to 25 s (1,904 irreducible k-points) on 4 vCPUs (AMD EPYC), summing to 53 s.", "Together these used 66 vCPU-minutes."]}}